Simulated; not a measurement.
{"formula": "NiIr3", "space_group": "P4/mmm", "property": "Bader charges", "method": {"name": "r²SCAN, with Bader's analysis of the density", "program": "our DFT code", "known_error": "In our tests on over 100 crystals, our DFT code's and VASP's mean charges of an element differed by 0.01 e in the median, and by about 0.3 e at most, in perchlorates, where our DFT code's match a calculation with all the electrons."}, "notes": ["Sites are numbered by element in the order of the structure's list, and are given only where an element's atoms differ by 0.05 e or more.", "A Bader charge is not an oxidation state: in a salt it's usually smaller, and in an alloy it also counts how the atoms share the space.", "Our own script averages the atoms' charges, and gives any maximum of the density on a bond between two like atoms of a non-metal or metalloid to those atoms.", "Electrons between the atoms, as in an electride, count as an atom's unless the density has a maximum there.", "The values leave out spin–orbit coupling."], "caution": "The crystal's structure or ground state is in some doubt; see the notes after the results.", "structure": {"cell": {"a": 2.705, "c": 7.282}, "sites": [["Ni", "1a", 0, 0, 0], ["Ir", "1b", 0, 0, 0.5], ["Ir", "2h", 0.5, 0.5, 0.2383]], "relaxed_in": "r²SCAN", "starting_structure": "a calculated one from the Alexandria database"}, "values": {"mean_charges_e": {"Ni": 0.29, "Ir": -0.1}, "charges_of_unlike_sites_e": {"Ir1": 0.03, "Ir2": -0.16}, "mean_basin_volumes_Å3": {"Ni": 9.6, "Ir": 14.5}}, "ground_state": {"method": "r²SCAN", "program": "our DFT code", "energy_above_hull_meV_per_atom": 33, "magnetic_order": "ferromagnetic", "kind_of_order_is_decided_in_this_method": false}, "notes_on_the_results": {"notes": ["The remaining notes are on the crystal's structure and ground state.", "Another structure of this formula, one from the Materials Project in space group I4/mmm, lies 14 meV per atom below the crystal.", "The magnetic order is undecided, since the lowest states are too close to rank with confidence. DFT often gives a metal weak moments that the real one lacks, so this one's may not be real."]}, "run_times": {"this_property": ["Our DFT code, r²SCAN single point with Bader charges (4 atoms, 3,888 k-points, spin-polarised): 95 s on 4 vCPUs (AMD EPYC)."]}}